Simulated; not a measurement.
{"formula": "Na2O2", "space_group": "P-62m", "property": "elastic stiffness", "method": {"name": "r²SCAN, from the stresses under strains of about 1% with the atoms relaxed, at 0 K", "program": "dft", "known_error": "In our tests of r²SCAN on semiconductors and insulators without moments, the bulk modulus was typically 6% from the measured one (167 crystals), and the shear modulus 4%, mostly too high (57)."}, "notes": ["The constants are the independent ones, in Voigt's notation, with x along a and y in the plane of a and b.", "The first three moduli are a polycrystal's, as Hill's means of Reuss's and Voigt's bounds, and they give the sound speeds and the Debye temperature. The hydrostatic bulk modulus is a single crystal's, in the limit of zero pressure. The minimum conductivity is Cahill's estimate of what vibrations alone would carry in the same solid fully disordered, at high temperature, and isn't the crystal's.", "An elastically stable crystal can still have unstable vibrations.", "The remaining notes are on the crystal's structure and ground state.", "The gap in r²SCAN is typically 20 to 30% too narrow, by our tests."], "structure": {"cell": {"a": 6.156, "c": 4.435}, "sites": [["Na", "3f", 0.2999, 0, 0], ["Na", "3g", 0.6343, 0, 0.5], ["O", "2e", 0, 0, 0.3289], ["O", "4h", "1/3", "2/3", 0.1732]], "relaxed_in": "r²SCAN", "starting_structure": "a measured one from the Crystallography Open Database"}, "values": {"bulk_modulus_GPa": 57.4, "shear_modulus_GPa": 35.1, "young_modulus_GPa": 87.4, "poisson_ratio": 0.25, "elastically_stable": true, "elastic_constants_GPa": {"C11": 109, "C12": 38.1, "C13": 27.0, "C33": 115, "C44": 30.8}, "density_g_per_cm3": 2.67, "hydrostatic_bulk_modulus_GPa": 57.4, "bulk_modulus_bounds_GPa": [57.4, 57.4], "shear_modulus_bounds_GPa": [34.8, 35.4], "universal_anisotropy_index": 0.08, "bulk_over_shear_modulus": 1.64, "young_moduli_along_x_y_z_GPa": [92.5, 92.5, 105], "linear_compressibilities_along_x_y_z_per_TPa": [5.7, 5.7, 6.03], "longitudinal_sound_speed_km_per_s": 6.25, "transverse_sound_speed_km_per_s": 3.63, "mean_sound_speed_km_per_s": 4.02, "debye_temperature_K": 521, "minimum_lattice_thermal_conductivity_W_per_m_K": 1.4}, "measured": ["Measured: density 2.6 g/cm³ (hexagonal)."], "ground_state": {"method": "r²SCAN", "program": "dft", "energy_above_hull_meV_per_atom": 0, "magnetic_order": "none"}, "run_times": {"this_property": ["r²SCAN relaxation in a fixed cell for the elastic constants, 2 runs (12 atoms, 175 k-points, 3 steps): 17 s each on 4 vCPUs (AMD EPYC).", "r²SCAN relaxation in a fixed cell for the elastic constants, 2 runs (12 atoms, 175 k-points, 4 steps): 10 to 11 s each on 16 vCPUs (AMD EPYC).", "Together these used 7.9 vCPU-minutes."]}}